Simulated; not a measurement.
{"formula": "Ca4Al6O12(SO4)", "space_group": "I-43m", "property": "infrared spectrum", "method": {"name": "r²SCAN, from the harmonic vibrations at Γ and the Born charges", "program": "dft", "known_error": "In our tests of r²SCAN on 200 measured infrared and Raman lines of 41 crystals, half of the frequencies were within 1.6% and nine in ten within 7%, soft ones worst, but no intensity was compared with a measurement."}, "notes": ["By symmetry, the optical modes are 4A1 + 6E, seen in Raman spectra alone; 12T2, seen in both Raman and infrared spectra; and 2A2 + 8T1, seen in neither.", "Only a few kinds of bond are examined in naming a mode's motion, so it may also stretch others.", "The lines are at their harmonic, transverse frequencies, and a negative one is imaginary. Stability away from Γ wasn't calculated. Intensities are areas, averaged over directions and for a mole of the formula as it's written. A relative one has the largest as 100, and is null where symmetry forbids the line. Only the main shares of the kinetic energy are given.", "The remaining notes are on the crystal's structure and ground state.", "The gap in r²SCAN is typically 20 to 30% too narrow, by our tests."], "caution": "Some of these results are doubtful; see the notes after them.", "values": {"infrared_active_lines": 12, "strongest_line_cm-1": null, "as_calculated_for_the_unstable_structure": {"strongest_line_cm-1": 833, "its_intensity_km_per_mol": 6187, "total_intensity_km_per_mol": 15446, "highest_polar_longitudinal_frequency_cm-1": 1162, "lines": [{"frequency_cm-1": -103, "symmetry": "T1", "relative_intensity": null, "raman_active": false, "kinetic_energy": "O 94%", "motion": "turns SO₄ groups"}, {"frequency_cm-1": 64, "symmetry": "T1", "relative_intensity": null, "raman_active": false, "kinetic_energy": "O 51%, Ca 34%"}, {"frequency_cm-1": 84, "symmetry": "T2", "relative_intensity": 8, "raman_active": true, "kinetic_energy": "O 52%, Ca 26%, S 18%"}, {"frequency_cm-1": 121, "symmetry": "T2", "relative_intensity": 1, "raman_active": true, "kinetic_energy": "O 70%"}, {"frequency_cm-1": 154, "symmetry": "A1", "relative_intensity": null, "raman_active": true, "kinetic_energy": "Ca 75%, O 25%"}, {"frequency_cm-1": 163, "symmetry": "T2", "relative_intensity": 6, "raman_active": true, "kinetic_energy": "Ca 83%"}, {"frequency_cm-1": 185, "symmetry": "A2", "relative_intensity": null, "raman_active": false, "kinetic_energy": "Al 73%, O 27%"}, {"frequency_cm-1": 187, "symmetry": "E", "relative_intensity": null, "raman_active": true, "kinetic_energy": "Ca 94%"}, {"frequency_cm-1": 203, "symmetry": "T1", "relative_intensity": null, "raman_active": false, "kinetic_energy": "O 61%, Ca 22%, Al 17%"}, {"frequency_cm-1": 236, "symmetry": "T2", "relative_intensity": 11, "raman_active": true, "kinetic_energy": "O 66%, Ca 26%"}, {"frequency_cm-1": 265, "symmetry": "A1", "relative_intensity": null, "raman_active": true, "kinetic_energy": "O 78%, Ca 22%"}, {"frequency_cm-1": 271, "symmetry": "E", "relative_intensity": null, "raman_active": true, "kinetic_energy": "O 85%"}, {"frequency_cm-1": 292, "symmetry": "T1", "relative_intensity": null, "raman_active": false, "kinetic_energy": "Al 41%, O 40%, Ca 19%"}, {"frequency_cm-1": 315, "symmetry": "T2", "relative_intensity": 0, "raman_active": true, "kinetic_energy": "O 68%, Al 16%, Ca 15%"}, {"frequency_cm-1": 408, "symmetry": "T1", "relative_intensity": null, "raman_active": false, "kinetic_energy": "Al 44%, O 39%, Ca 17%"}, {"frequency_cm-1": 414, "symmetry": "T2", "relative_intensity": 48, "raman_active": true, "kinetic_energy": "O 55%, Al 42%"}, {"frequency_cm-1": 437, "symmetry": "T2", "relative_intensity": 0, "raman_active": true, "kinetic_energy": "O 59%, Al 30%"}, {"frequency_cm-1": 439, "symmetry": "E", "relative_intensity": null, "raman_active": true, "kinetic_energy": "O 98%", "motion": "bends SO₄ groups"}, {"frequency_cm-1": 484, "symmetry": "E", "relative_intensity": null, "raman_active": true, "kinetic_energy": "O 65%, Al 30%"}, {"frequency_cm-1": 514, "symmetry": "A1", "relative_intensity": null, "raman_active": true, "kinetic_energy": "O 96%"}, {"frequency_cm-1": 546, "symmetry": "T1", "relative_intensity": null, "raman_active": false, "kinetic_energy": "O 63%, Al 36%"}, {"frequency_cm-1": 558, "symmetry": "E", "relative_intensity": null, "raman_active": true, "kinetic_energy": "O 62%, Al 38%"}, {"frequency_cm-1": 603, "symmetry": "T2", "relative_intensity": 5, "raman_active": true, "kinetic_energy": "O 76%, S 22%", "motion": "bends SO₄ groups"}, {"frequency_cm-1": 655, "symmetry": "T2", "relative_intensity": 28, "raman_active": true, "kinetic_energy": "Al 67%, O 33%", "motion": "stretches Al–O"}, {"frequency_cm-1": 700, "symmetry": "T2", "relative_intensity": 15, "raman_active": true, "kinetic_energy": "Al 61%, O 39%", "motion": "stretches Al–O"}, {"frequency_cm-1": 807, "symmetry": "A2", "relative_intensity": null, "raman_active": false, "kinetic_energy": "O 73%, Al 27%", "motion": "stretches Al–O"}, {"frequency_cm-1": 833, "symmetry": "T2", "relative_intensity": 100, "raman_active": true, "kinetic_energy": "O 74%, Al 26%", "motion": "stretches Al–O"}, {"frequency_cm-1": 852, "symmetry": "T1", "relative_intensity": null, "raman_active": false, "kinetic_energy": "O 73%, Al 27%", "motion": "stretches Al–O"}, {"frequency_cm-1": 879, "symmetry": "E", "relative_intensity": null, "raman_active": true, "kinetic_energy": "O 86%", "motion": "stretches Al–O"}, {"frequency_cm-1": 898, "symmetry": "T1", "relative_intensity": null, "raman_active": false, "kinetic_energy": "O 79%, Al 21%", "motion": "stretches Al–O"}, {"frequency_cm-1": 975, "symmetry": "A1", "relative_intensity": null, "raman_active": true, "kinetic_energy": "O 100%", "motion": "stretches S–O symmetrically"}, {"frequency_cm-1": 1144, "symmetry": "T2", "relative_intensity": 27, "raman_active": true, "kinetic_energy": "O 56%, S 44%", "motion": "stretches S–O antisymmetrically"}]}}, "structure": {"cell": {"a": 9.083}, "sites": [["Ca", "8c", 0.1873, 0.1873, 0.1873], ["Al", "12d", 0.25, 0.5, 0], ["S", "2a", 0, 0, 0], ["O", "8c", 0.4058, 0.4058, 0.4058], ["O", "24g", 0.1463, 0.1463, 0.4289]], "relaxed_in": "r²SCAN", "starting_structure": "a calculated one from the Materials Project"}, "ground_state": {"method": "r²SCAN", "program": "dft", "energy_above_hull_meV_per_atom": 37, "magnetic_order": "none"}, "notes_on_the_results": {"notes": ["No line or strength counts as a value, since the structure is unstable.", "The Born charges, as means over directions and each element's atoms, are 2.32 for Ca, 2.49 for Al, 2.92 for S and −1.70 for O. A line's dipole needn't follow from the mean Born charges, since their principal values run from −2.27 to −1.05 for O. A flat surface's strongest phonon polariton, at which the permittivity is −1, lies at 887 cm⁻¹.", "An imaginary frequency means that in r²SCAN the crystal would distort along that vibration. Moving the atoms along the vibration at 103i cm⁻¹ would lower the space group to I-4, R3 or Cm, or further, depending on how its components are combined.", "The remaining notes are on the crystal's structure and ground state.", "Another structure of this formula, one from the Materials Project in space group Aem2, lies 28 meV per atom below the crystal."]}, "run_times": {"this_property": ["r²SCAN DFPT Γ-point phonons, permittivity and Born charges with their ground state (27 atoms, 3×3×3 k-mesh, further k-points of its own for the field's response): 81 s on 16 vCPUs (Intel Xeon)."]}}